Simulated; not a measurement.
{"formula": "InGeSe", "space_group": "R-3m", "property": "point defect", "of": {"defect": "interstitial H"}, "method": {"name": "DD-RSH-CAM supercell at one k-point, with the atoms held where r²SCAN+rVV10 left them after a search in PBEsol, and corrected for its size", "program": "VASP 6.6.1, with our DFT code for the band gap and the permittivities, our DFT code for the step to the valence-band top, and pydefect 0.10.1 for the correction", "known_error": "Hydrogen's levels were 0.13 eV from measured ones on average in eight semiconductors. Any check of this hybrid's levels against measurement, here or in the notes, used r²SCAN's step from the supercell's highest filled level to the valence-band top. None was repeated with the hybrid's own step, which is used here. That step is calculated in our DFT code, and is taken to be the same in VASP."}, "notes": ["Those differ slightly, which adds to the error of any difference between the runs, and can by itself fail a check.", "Only its likeliest places were calculated, so a lower one may have been missed. Only the nearest neighbours are listed, so longer bonds may be left out."], "caution": "Some of these results are doubtful; see the notes after them.", "values": {"host_band_gap_eV": 0.94, "stable_charges": [1, -1], "transition_levels": [{"charges": "+1/-1", "above_valence_band_eV": 0.63, "below_conduction_band_eV": 0.31}]}, "structure": {"cell": {"a": 4.016, "c": 35.146}, "sites": [["In", "6c", 0, 0, 0.2529], ["Ge", "6c", 0, 0, 0.1784], ["Se", "6c", 0, 0, 0.3779]], "relaxed_in": "r²SCAN+rVV10", "starting_structure": "a calculated one from the Alexandria database"}, "ground_state": {"method": "r²SCAN+rVV10", "program": "our DFT code", "energy_above_hull_meV_per_atom": 6, "magnetic_order": "none"}, "notes_on_the_results": {"notes": ["Charges from +1 to −1 were calculated, in a supercell of 48 atoms whose images lie 10.6 Å apart. There, at one mean-value k-point, away from Γ, VASP relaxed 13 defect structures with PBEsol, and then, with r²SCAN+rVV10, the best at each charge that the defect held. A relaxation stops, often at its first step in the second functional, once it is predicted to gain under 4 meV more in the first or 8 meV in the second, and that gain is counted. One that runs out of steps may have up to 50 meV left. The size correction (after Kumagai and Oba) uses a static permittivity of 8.6 to 12.0 by axis, from our DFT code's perturbation theory with r²SCAN. That functional gives this crystal a direct gap of only 0.43 eV, so the permittivity is a rough one, from a coarse k-mesh that avoids the points of high symmetry.", "VASP then ran DD-RSH-CAM on three of the defect's structures and on the perfect cell, with the atoms held. Those are the states that were stable in r²SCAN or might become so, and the hybrid hasn't tested any other charge. The valence-band top is the perfect cell's highest level, moved by DD-RSH-CAM's own step from its k-point to the true top, and the gap of 0.9 eV is DD-RSH-CAM's by our DFT code. The step from the perfect cell's highest filled level to the valence-band top is 0.58 eV, by two DD-RSH-CAM runs in our DFT code on r²SCAN+rVV10's structures: the perfect supercell at its one k-point, and the crystal's own cell on a k-mesh. Having only one k-point shifts that level, usually downwards through the exact exchange, and counting the step from it cancels that error. DD-RSH-CAM's share of exact exchange falls from 100% at short range to 10% at long range, which is the inverse of the crystal's electronic permittivity, and is half way between at 0.4 Å.", "As the Fermi level rises through the gap, the defect's charge goes from +1 to −1. (+1/−1) lies 0.63 eV above the valence-band top and 0.31 eV below the conduction-band bottom. It takes more than one electron at once (negative U), and there the charge 0 lies 0.30 eV higher by a hydrogen-like estimate.", "Counting from the valence-band top, the study from r²SCAN+rVV10's energies, in HSE06's gap of 0.7 eV, has (+1/−1) at 0.43 eV. That puts (+1/−1) 0.31 eV below HSE06's conduction-band bottom.", "At a charge of +1, it has 1 Ge at 1.60 Å, and one In atom has moved 0.9 Å away from it. At a charge of −1, it has 3 In at 2.09 to 2.18 Å.", "The remaining notes are on the crystal's structure and ground state.", "In r²SCAN+rVV10, a gap as narrow as this crystal's is often half the real one, or less."]}, "run_times": {"this_property": ["Our DFT code, r²SCAN DFPT permittivity and Born charges with their ground state (6 atoms, 338 k-points, further k-points of its own for the field's response): 2.2 min on 4 vCPUs (AMD EPYC 9R45).", "Our DFT code, RPA@r²SCAN dielectric matrix at one q-point with its ground state (6 atoms, 4 k-points, 683 empty bands, 150 eV screening cutoff): 7 s on 16 vCPUs (Intel Xeon).", "Our DFT code, DD-RSH-CAM single point (6 atoms, 98 k-points): 29 s on 16 vCPUs (Intel Xeon).", "Our DFT code, r²SCAN single point, 2 runs (6 atoms): 4 s (100 k-points) and 13 s (338 k-points) on 4 vCPUs.", "Our DFT code, r²SCAN single point with band energies, 3 runs (6 atoms): from 6 s (98 k-points, bands at 4 k-points) to 8 s (169 k-points, bands at 88 k-points) on 4 vCPUs, summing to 21 s.", "Our DFT code, HSE06 single point (6 atoms, 98 k-points): 21 s on 16 vCPUs (AMD EPYC).", "Our DFT code, r²SCAN DFPT permittivity and Born charges with their ground state (6 atoms, 64 k-points): 5.1 min on 4 vCPUs (AMD EPYC).", "Our DFT code, r²SCAN DFPT Γ-point phonons with their ground state (6 atoms, 64 k-points): 9.5 min on 4 vCPUs (AMD EPYC).", "pydefect, finite-size charge corrections, 15 runs: 2 to 3 s each on 4 vCPUs, summing to 31 s.", "Our DFT code, DD-RSH-CAM single point of the perfect supercell for the step to the valence-band top (48 atoms, 1 k-point): 62 s on 16 vCPUs (Intel Xeon).", "Our DFT code, DD-RSH-CAM single point with band edges for the step to the valence-band top (6 atoms, 147 k-points): 54 s on 16 vCPUs (Intel Xeon).", "Its runs, timed or not, include those on the perfect crystal, and the semilocal search for the defect's structures."]}}